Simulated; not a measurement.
{"material": "amorphous Al₀.₉Si₀.₁O₁.₃₃N₀.₁₅ on GaN", "family": "amorphous insulators on GaN and silicon carbide", "design": {"channel": "GaN", "host": "Al", "guest": "Si", "share": 0.1, "nitrogen": 0.1}, "what": "one cell of amorphous Al₀.₉Si₀.₁O₁.₃₃N₀.₁₅", "formula": "Al45N7O67Si5", "method": "Quenched from the melt with the learned potential PET-MAD, which also gave the vibrations, and relaxed with its cell in r²SCAN (our DFT code). The gap with vibrations is from one snapshot, so its difference from the gap at rest is noisy. A gap is at Γ. It passes over one filled level for every 20 anions, and up to as many empty ones that are spread over fewer than ten atoms. Our DFT code is version 0.2.0, and VASP is version 6.6.1, in our patched build r10. PET-MAD gives forces in two ways, as the gradient of its energy and by a quicker direct prediction, which needn't agree with it. This cell was quenched with the gradient, and the glasses in the method's own check against measurements with the direct forces. The optical permittivity is from r²SCAN in VASP.", "check_against_measurements": {"summary": "Barriers for holes were compared with 18 photoemission values from three groups, mostly of simple oxides on GaN. A change of insulator within one group's values was 0.63 eV off, against 1.03 eV for predicting no change, but among the metal oxides alone it was hardly better than predicting no change. Barriers for electrons failed the same check (1.6 eV off, no better than no change), and oxynitrides, the interface's own dipole and the other properties are unchecked.", "properties": {"barrier for holes": {"bar": "missed, with an error in a change of 0.63 eV, where 0.5 was allowed and predicting no change gives 1.03", "least_change_taken_as_resolved": "0.65 eV"}}, "failed": {"barrier for electrons": "an error in a change of 1.63 eV, against a bar of 0.50 and 1.60 for predicting no change"}}, "known_limit": "Against 12 measured cases on GaN and SiC, ten of this method's conduction edges were within about 0.8 eV, as often high as low. MgO's was about 3 eV too low, and that of an oxide of Al and Ti 1.5 eV too high. So a change in the barrier for electrons between insulators was no better than predicting none.", "caveats": ["By our own rule, a cell is partly crystallised if its cations' strongest Bragg peak is over half a perfect crystal's. Glassy ones have 0.15 to 0.4 of it, and some lie between.", "The hybrid's gaps of these glasses can miss those of real films by about 2 eV either way. Silica's is 9.9 eV against a measured 8.9 (Afanas'ev and Stesmans, 2000), and MgO's barriers on GaN are 2.3 eV for holes and 0.1 for electrons, against a measured 1.2 and 2.8 (Supardan and colleagues, 2019)."], "quench_ps": 13.8, "partly_crystallised": false, "density_g_cm3": 2.958, "optical_permittivity_zz": 2.826, "gap_ev": {"r2scan": 3.907, "hse06": 4.879, "dielectric_dependent_pbe0": 6.623, "dielectric_dependent_pbe0_with_vibrations": 6.142}, "cations": {"Al": {"anions_around": 4.533, "median_bond_angstrom": 1.817}, "Si": {"anions_around": 4.2, "median_bond_angstrom": 1.659}}, "largest_force_left_ev_angstrom": 0.029, "structure_from_learned_potential": {"lattice_angstrom": [[11.249, 0.0, 0.0], [0.0, 11.249, 0.0], [0.0, 0.0, 11.249]], "sites_fractional": [["Al", 0.9295, 0.5002, 0.4137], ["Al", 0.6567, 0.6707, 0.9137], ["O", 0.5143, 0.8176, 0.2919], ["Al", 0.1832, 0.4237, 0.0208], ["N", 0.6767, 0.6096, 0.2197], ["O", 0.6718, 0.5661, 0.8061], ["O", 0.6528, 0.9296, 0.6153], ["Al", 0.7865, 0.8165, 0.0542], ["Al", 0.6291, 0.1959, 0.8641], ["O", 0.6404, 0.8309, 0.1176], ["Al", 0.3548, 0.5104, 0.6386], ["O", 0.6531, 0.1995, 0.2499], ["Al", 0.3061, 0.2589, 0.4744], ["O", 0.4854, 0.5215, 0.5578], ["N", 0.3123, 0.1656, 0.5981], ["O", 0.6406, 0.4068, 0.1211], ["Al", 0.9576, 0.4278, 0.6344], ["Si", 0.9355, 0.6891, 0.7351], ["O", 0.772, 0.9782, 0.2014], ["Al", 0.5401, 0.7155, 0.16], ["O", 0.7793, 0.6471, 0.0076], ["O", 0.6291, 0.4167, 0.4014], ["O", 0.672, 0.4203, 0.648], ["O", 0.6923, 0.8248, 0.8899], ["Si", 0.1874, 0.4461, 0.7761], ["Al", 0.6477, 0.2523, 0.0995], ["O", 0.9495, 0.1872, 0.2104], ["O", 0.1596, 0.0921, 0.2705], ["Al", 0.0226, 0.7462, 0.2132], ["O", 0.4369, 0.5814, 0.7662], ["O", 0.4488, 0.2737, 0.4116], ["Al", 0.282, 0.7908, 0.0901], ["Al", 0.5829, 0.5556, 0.6782], ["O", 0.8476, 0.0645, 0.381], ["O", 0.6775, 0.0454, 0.822], ["Al", 0.7968, 0.6827, 0.3027], ["O", 0.1977, 0.5159, 0.2654], ["O", 0.8163, 0.6095, 0.4476], ["Al", 0.2596, 0.8646, 0.5461], ["Al", 0.3828, 0.6012, 0.9197], ["O", 0.4205, 0.0765, 0.2962], ["O", 0.3108, 0.7563, 0.932], ["O", 0.5476, 0.1737, 0.0108], ["Al", 0.7131, 0.3456, 0.516], ["O", 0.4372, 0.9746, 0.9184], ["Al", 0.4066, 0.1302, 0.944], ["O", 0.8709, 0.7778, 0.1874], ["Al", 0.4662, 0.4297, 0.433], ["O", 0.6139, 0.7058, 0.5988], ["O", 0.8985, 0.9101, 0.0026], ["N", 0.1148, 0.979, 0.5426], ["O", 0.211, 0.5568, 0.881], ["Si", 0.129, 0.635, 0.5731], ["Al", 0.6053, 0.4735, 0.2599], ["O", 0.3208, 0.3874, 0.7407], ["Al", 0.2983, 0.0655, 0.1955], ["O", 0.5223, 0.6512, 0.9938], ["O", 0.8898, 0.3173, 0.7427], ["O", 0.3053, 0.4274, 0.4934], ["Al", 0.9284, 0.26, 0.0693], ["Al", 0.1575, 0.1112, 0.9517], ["Al", 0.0843, 0.2415, 0.2679], ["O", 0.8659, 0.3843, 0.5077], ["Al", 0.5513, 0.1608, 0.3655], ["O", 0.1199, 0.9607, 0.9296], ["Al", 0.7621, 0.735, 0.5311], ["Al", 0.0218, 0.472, 0.184], ["O", 0.3757, 0.6864, 0.1623], ["O", 0.8372, 0.0365, 0.6094], ["O", 0.07, 0.1314, 0.7172], ["O", 0.2332, 0.714, 0.5174], ["O", 0.3307, 0.4829, 0.0463], ["O", 0.0075, 0.3914, 0.3203], ["O", 0.0356, 0.7236, 0.6331], ["N", 0.763, 0.8234, 0.3895], ["O", 0.2695, 0.1387, 0.8376], ["O", 0.4946, 0.8401, 0.7579], ["O", 0.3094, 0.925, 0.1429], ["O", 0.2694, 0.9184, 0.7041], ["O", 0.9334, 0.9523, 0.7794], ["Si", 0.994, 0.8928, 0.8996], ["Al", 0.3526, 0.2329, 0.7341], ["O", 0.8838, 0.4182, 0.1064], ["Al", 0.7788, 0.9409, 0.7262], ["Al", 0.7306, 0.0494, 0.4927], ["Al", 0.5806, 0.9312, 0.8697], ["O", 0.6003, 0.0058, 0.3923], ["O", 0.1847, 0.2828, 0.3824], ["O", 0.1095, 0.33, 0.13], ["Al", 0.1012, 0.6562, 0.9573], ["Al", 0.3331, 0.54, 0.1955], ["O", 0.0301, 0.8755, 0.3103], ["O", 0.8257, 0.7787, 0.6751], ["O", 0.7021, 0.3283, 0.8818], ["O", 0.4501, 0.489, 0.2854], ["O", 0.2782, 0.9124, 0.3921], ["O", 0.4364, 0.8673, 0.5309], ["O", 0.7866, 0.192, 0.0715], ["O", 0.2099, 0.5616, 0.6744], ["O", 0.0722, 0.5343, 0.0487], ["Al", 0.4352, 0.9278, 0.3711], ["Al", 0.6519, 0.8964, 0.2751], ["O", 0.1297, 0.745, 0.0969], ["O", 0.0153, 0.1915, 0.9492], ["Al", 0.7587, 0.5179, 0.0966], ["N", 0.0039, 0.7436, 0.8642], ["Al", 0.3494, 0.8726, 0.8292], ["O", 0.962, 0.6038, 0.2701], ["Al", 0.0248, 0.2611, 0.7988], ["Al", 0.1629, 0.4408, 0.4009], ["Al", 0.9874, 0.02, 0.6402], ["Al", 0.7715, 0.4306, 0.7792], ["N", 0.9007, 0.5447, 0.7339], ["O", 0.2847, 0.1433, 0.0544], ["O", 0.1493, 0.3511, 0.8864], ["O", 0.0958, 0.3697, 0.6893], ["O", 0.6651, 0.1953, 0.494], ["Al", 0.8739, 0.9197, 0.313], ["N", 0.0622, 0.5224, 0.5031], ["Al", 0.8023, 0.1296, 0.2307], ["O", 0.4812, 0.2009, 0.8099], ["Al", 0.1356, 0.9764, 0.3785], ["Al", 0.206, 0.066, 0.6603], ["Si", 0.5443, 0.8344, 0.6195]]}, "structure_after_r2scan": {"lattice_angstrom": [[11.207, 0.183, -0.005], [0.183, 11.199, -0.215], [-0.005, -0.215, 11.3]], "sites_fractional": [["Al", 0.9274, 0.4912, 0.4245], ["Al", 0.6683, 0.666, 0.9228], ["O", 0.5189, 0.8064, 0.3035], ["Al", 0.1811, 0.426, 0.0224], ["N", 0.6822, 0.6015, 0.2041], ["O", 0.668, 0.6086, 0.7836], ["O", 0.6547, 0.9424, 0.6076], ["Al", 0.784, 0.8691, 0.0695], ["Al", 0.629, 0.1992, 0.8671], ["O", 0.6373, 0.8378, 0.1319], ["Al", 0.3521, 0.5115, 0.6431], ["O", 0.652, 0.1862, 0.2566], ["Al", 0.3051, 0.2601, 0.4757], ["O", 0.4785, 0.5289, 0.5568], ["N", 0.3141, 0.1648, 0.5958], ["O", 0.6296, 0.3894, 0.1346], ["Al", 0.9483, 0.427, 0.6487], ["Si", 0.9303, 0.7, 0.7346], ["O", 0.7834, 0.9714, 0.2036], ["Al", 0.5433, 0.7141, 0.1596], ["O", 0.7741, 0.5538, 0.9589], ["O", 0.6289, 0.4189, 0.406], ["O", 0.6706, 0.4288, 0.6567], ["O", 0.6999, 0.8231, 0.923], ["Si", 0.1838, 0.4473, 0.778], ["Al", 0.6393, 0.2361, 0.1114], ["O", 0.9523, 0.1818, 0.21], ["O", 0.1615, 0.0891, 0.2712], ["Al", 0.0197, 0.7433, 0.1987], ["O", 0.4344, 0.5806, 0.7685], ["O", 0.4463, 0.2755, 0.4085], ["Al", 0.2822, 0.7894, 0.0811], ["Al", 0.5789, 0.5668, 0.6704], ["O", 0.8466, 0.0683, 0.3845], ["O", 0.6825, 0.0402, 0.8238], ["Al", 0.8079, 0.6734, 0.2832], ["O", 0.2022, 0.5188, 0.267], ["O", 0.8107, 0.6004, 0.4346], ["Al", 0.259, 0.8623, 0.5441], ["Al", 0.3926, 0.6019, 0.9231], ["O", 0.4185, 0.0687, 0.3013], ["O", 0.3231, 0.7561, 0.9266], ["O", 0.5472, 0.1667, 0.0102], ["Al", 0.7101, 0.3507, 0.5244], ["O", 0.443, 0.9704, 0.9163], ["Al", 0.4076, 0.1263, 0.9407], ["O", 0.8702, 0.7622, 0.1521], ["Al", 0.4621, 0.4328, 0.432], ["O", 0.6134, 0.7143, 0.5756], ["O", 0.8993, 0.9432, 0.0023], ["N", 0.1182, 0.9798, 0.5397], ["O", 0.1964, 0.557, 0.885], ["Si", 0.1277, 0.6369, 0.5784], ["Al", 0.6077, 0.4779, 0.2668], ["O", 0.32, 0.3879, 0.7414], ["Al", 0.3, 0.0635, 0.1933], ["O", 0.5314, 0.6486, 0.9983], ["O", 0.8889, 0.3328, 0.7648], ["O", 0.3036, 0.4287, 0.4967], ["Al", 0.9219, 0.2458, 0.0692], ["Al", 0.1614, 0.1105, 0.9495], ["Al", 0.0864, 0.2429, 0.2656], ["O", 0.8666, 0.3791, 0.5174], ["Al", 0.5484, 0.1564, 0.3703], ["O", 0.1229, 0.9607, 0.9264], ["Al", 0.7644, 0.7303, 0.5212], ["Al", 0.0128, 0.4673, 0.1826], ["O", 0.3773, 0.6882, 0.1589], ["O", 0.8418, 0.0466, 0.6075], ["O", 0.0725, 0.1353, 0.7193], ["O", 0.2367, 0.7095, 0.527], ["O", 0.3294, 0.4869, 0.0439], ["O", 0.0034, 0.3922, 0.3193], ["O", 0.0348, 0.7328, 0.6386], ["N", 0.7761, 0.8159, 0.3812], ["O", 0.2727, 0.1365, 0.8352], ["O", 0.509, 0.8412, 0.7513], ["O", 0.3129, 0.9218, 0.1403], ["O", 0.2737, 0.9168, 0.7032], ["O", 0.9365, 0.9575, 0.7752], ["Si", 0.9917, 0.9034, 0.9], ["Al", 0.3553, 0.2322, 0.7335], ["O", 0.8805, 0.399, 0.113], ["Al", 0.7834, 0.9523, 0.7161], ["Al", 0.7288, 0.0571, 0.4972], ["Al", 0.5898, 0.9251, 0.8716], ["O", 0.6073, 0.0053, 0.3944], ["O", 0.1857, 0.2862, 0.3805], ["O", 0.1165, 0.3313, 0.1332], ["Al", 0.081, 0.6507, 0.9568], ["Al", 0.3346, 0.5447, 0.1959], ["O", 0.0297, 0.8735, 0.3013], ["O", 0.8205, 0.7894, 0.6687], ["O", 0.6907, 0.3364, 0.8849], ["O", 0.4513, 0.4961, 0.289], ["O", 0.2744, 0.8965, 0.3865], ["O", 0.4354, 0.8794, 0.5298], ["O", 0.7815, 0.1795, 0.0759], ["O", 0.2049, 0.5622, 0.6797], ["O", 0.0582, 0.5313, 0.0497], ["Al", 0.4278, 0.9202, 0.3696], ["Al", 0.6532, 0.8884, 0.2865], ["O", 0.1312, 0.7426, 0.0871], ["O", 0.0173, 0.1914, 0.9504], ["Al", 0.7463, 0.4825, 0.0856], ["N", 0.9889, 0.7511, 0.8699], ["Al", 0.3585, 0.868, 0.824], ["O", 0.9644, 0.6087, 0.2644], ["Al", 0.0262, 0.267, 0.8061], ["Al", 0.1658, 0.447, 0.3985], ["Al", 0.9926, 0.0241, 0.6407], ["Al", 0.7663, 0.4571, 0.8032], ["N", 0.8956, 0.558, 0.7301], ["O", 0.2874, 0.1399, 0.054], ["O", 0.1517, 0.3489, 0.8863], ["O", 0.0917, 0.3716, 0.6914], ["O", 0.6593, 0.2013, 0.5009], ["Al", 0.8789, 0.9222, 0.3243], ["N", 0.0623, 0.5283, 0.5014], ["Al", 0.8064, 0.1266, 0.2349], ["O", 0.4825, 0.1971, 0.8108], ["Al", 0.1368, 0.9731, 0.3742], ["Al", 0.2115, 0.0672, 0.6617], ["Si", 0.5496, 0.8449, 0.6104]]}, "run_times": ["r²SCAN and HSE06 on the channel's crystal in our DFT code (4 atoms): 11 s on 16 vCPUs (Intel Xeon).", "melt and quench of the insulator on the channel with PET-MAD, 10 runs (303 atoms): 1,442 to 3,400 s each on 16 vCPUs (AMD EPYC).", "r²SCAN relaxation of the stack in our DFT code, 10 runs (393 atoms): 274 to 1,397 s each on 16 vCPUs (AMD EPYC, Intel Xeon).", "melt, quench and vibrations of the glass with PET-MAD, on its energy's gradient, 6 runs (124 atoms): 4,010 to 4,184 s each on 4 vCPUs (AMD EPYC).", "r²SCAN relaxation of the glass in our DFT code, 6 runs (124 atoms): 104 to 525 s each on 16 vCPUs (AMD EPYC, Intel Xeon).", "levels of the glass in our DFT code, once with HSE06 and twice with dielectric-dependent PBE0, 6 runs (124 atoms): 136 to 225 s each on 16 vCPUs (AMD EPYC, Intel Xeon)."]}